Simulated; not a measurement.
{"formula": "BaFeTeO6", "space_group": "C2", "property": "magnetic ground state among collinear orders", "method": {"name": "r²SCAN", "program": "dft", "known_error": "On insulators without a U in our tests, it told rightly whether a magnet has a net moment or is an antiferromagnet in 124 of 135, missed measured ordered moments by 0.4 μB on average, and gave an order to 9 of 22 that really have none. Its competing phases and elements may have used any of our builds. Put on one zero, their energies agreed within 0.13 meV per atom in nine of ten, but about one magnetic run in fifty ended in another state."}, "notes": ["The moments are spins alone, and a site's is that within a sphere whose radius is about 0.4 of its atom's shortest bond.", "A label such as O3 counts that element's sites, in the structure's order.", "The values with spin–orbit coupling rest on a further run, with no atom moved and the spins started along c. All the others leave it out."], "caution": "Some of these results are doubtful; see the notes after them.", "values": {"magnetic_order": "antiferromagnetic", "kind_of_order_is_decided_in_this_method": true, "net_moment_μB_per_formula_unit": 0.0, "site_moments_μB": {"Fe": [3.12, -3.12], "O3": [0.06, -0.06], "O2": [0.12, -0.12], "O1": [0.03, -0.03]}, "with_spin_orbit": {"sizes_of_spin_moments_μB": {"Fe": 3.12}}, "without_it_on_the_same_k_points": {"sizes_of_spin_moments_μB": {"Fe": 3.12}}, "list_of_orders_from_another_structure_or_filling": [{"order": "the ground state's order (spins opposed in half of the Fe–Fe pairs at 5.11 Å and none at 5.79 Å)", "energy_meV_per_magnetic_atom": -2.3}, {"order": "spins opposed in none of the Fe–Fe pairs at 5.11 Å and all at 5.79 Å", "energy_meV_per_magnetic_atom": -0.3}, {"order": "parallel spins", "energy_meV_per_magnetic_atom": 0}, {"order": "spins opposed in all of the Fe–Fe pairs at 5.11 Å and all at 5.79 Å", "energy_meV_per_magnetic_atom": 0.9}]}, "structure": {"cell": {"a": 5.286, "b": 8.738, "c": 5.794, "beta": 91.95}, "sites": [["Ba", "2a", 0, 0, 0], ["Fe", "2b", 0, 0.6752, 0.5], ["Te", "2b", 0, 0.3368, 0.5], ["O", "4c", 0.1093, 0.5137, 0.6859], ["O", "4c", 0.1839, 0.2059, 0.7041], ["O", "4c", 0.1936, 0.8169, 0.6758]], "relaxed_in": "r²SCAN", "starting_structure": "a calculated one from the Alexandria database"}, "ground_state": {"method": "r²SCAN", "program": "dft", "energy_above_hull_meV_per_atom": 0}, "notes_on_the_results": {"notes": ["By their coarse meshes of k-points, the list's energies can be several meV off.", "The runs in the list of orders had another structure, spin state or filling of the orbitals than the ground state, so their energies don't measure the coupling of its spins.", "In r²SCAN+U the crystal comes out ferromagnetic instead.", "The crystal's relaxation began in space group P312 with 9 atoms in the primitive cell, and didn't keep that symmetry.", "Spins are opposed in half of the Fe–Fe pairs at 5.11 Å and in all at 5.29 Å. The spins form alternating (1 −1 0) layers, 4.5 Å apart.", "This is the lowest state found from 13 collinear starts. The list's distances and energies, per Fe, are from rougher runs with fewer k-points, on one structure close to the final one. With the two compared states relaxed and with the full k-points, this state lies 2.2 meV per Fe below parallel spins. The list leaves out further states, from +0.9 up.", "The starting structure's symmetry leaves electrons in a partly filled degenerate level, so strains that split it were tried too, and led to this state.", "Parallel spins gain 135 meV per Fe on leaving the crystal's symmetry, under which the electrons share a degenerate level's orbitals equally. That comes from filling some of those orbitals rather than others, together with the distortion, and mostly from the filling if the atoms hardly move. The comparison of the orders allows for it.", "Without a U, the gap in r²SCAN of a compound with moments on an open d shell can be several times too narrow."]}}